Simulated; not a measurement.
{"formula": "C19H15N3O", "space_group": "P-1", "property": "electric field gradients and quadrupole couplings", "method": {"name": "r²SCAN+rVV10", "program": "dft", "known_error": "In our tests on 74 crystals, 83 quadrupole couplings of various elements lay typically 10% from the measured ones, and within 25% four times in five, though small ones can be far off."}, "notes": ["The gradients are for atoms at rest. Vzz is the tensor's principal value of largest size. A coupling is the size of eQVzz/h, for the isotope's tabulated quadrupole moment Q (Stone, IAEA, INDC(NDS)-0833, 2021). A site's number counts its element's sites in the structure's order.", "Our tests had no ²H, and no ¹⁴N in a molecule. Where water or a CH₃, NH₃ or NH₄ group turns, a measured coupling is an average, and can be far smaller.", "The remaining notes are on the crystal's structure and ground state.", "In a crystal of molecules, the gap in r²SCAN+rVV10 was typically 35 to 45% narrower than by G₀W₀ in our tests."], "caution": "Some of these results are doubtful; see the notes after them.", "values": {"sites": {"C1": {"Vzz_1e21_V_per_m2": -3.04, "asymmetry": 0.02}, "C2": {"Vzz_1e21_V_per_m2": -2.07, "asymmetry": 0.96}, "C3": {"Vzz_1e21_V_per_m2": 2.63, "asymmetry": 0.26}, "C4": {"Vzz_1e21_V_per_m2": 1.94, "asymmetry": 0.79}, "C5": {"Vzz_1e21_V_per_m2": -1.6, "asymmetry": 0.98}, "C6": {"Vzz_1e21_V_per_m2": 4.72, "asymmetry": 0.13}, "C7": {"Vzz_1e21_V_per_m2": 2.83, "asymmetry": 0.3}, "C8": {"Vzz_1e21_V_per_m2": 3.05, "asymmetry": 0.05}, "C9": {"Vzz_1e21_V_per_m2": 1.99, "asymmetry": 0.33}, "C10": {"Vzz_1e21_V_per_m2": -3.32, "asymmetry": 0.04}, "C11": {"Vzz_1e21_V_per_m2": 2.8, "asymmetry": 0.28}, "C12": {"Vzz_1e21_V_per_m2": -2.77, "asymmetry": 0.68}, "C13": {"Vzz_1e21_V_per_m2": 3.21, "asymmetry": 0.06}, "C14": {"Vzz_1e21_V_per_m2": -0.8, "asymmetry": 0.95}, "C15": {"Vzz_1e21_V_per_m2": 1.37, "asymmetry": 0.52}, "C16": {"Vzz_1e21_V_per_m2": 2.78, "asymmetry": 0.19}, "C17": {"Vzz_1e21_V_per_m2": 1.27, "asymmetry": 0.53}, "C18": {"Vzz_1e21_V_per_m2": 3.36, "asymmetry": 0.01}, "C19": {"Vzz_1e21_V_per_m2": -3.32, "asymmetry": 0.06}, "H1": {"Vzz_1e21_V_per_m2": 2.42, "asymmetry": 0.03, "isotope": "2H", "quadrupole_coupling_size_MHz": 0.167, "highest_NQR_line_MHz": 0.127}, "H2": {"Vzz_1e21_V_per_m2": 2.57, "asymmetry": 0.06, "isotope": "2H", "quadrupole_coupling_size_MHz": 0.177, "highest_NQR_line_MHz": 0.136}, "H3": {"Vzz_1e21_V_per_m2": 2.71, "asymmetry": 0.09, "isotope": "2H", "quadrupole_coupling_size_MHz": 0.187, "highest_NQR_line_MHz": 0.144}, "H4": {"Vzz_1e21_V_per_m2": 2.85, "asymmetry": 0.08, "isotope": "2H", "quadrupole_coupling_size_MHz": 0.197, "highest_NQR_line_MHz": 0.151}, "H5": {"Vzz_1e21_V_per_m2": 2.73, "asymmetry": 0.09, "isotope": "2H", "quadrupole_coupling_size_MHz": 0.188, "highest_NQR_line_MHz": 0.146}, "H6": {"Vzz_1e21_V_per_m2": 2.77, "asymmetry": 0.04, "isotope": "2H", "quadrupole_coupling_size_MHz": 0.192, "highest_NQR_line_MHz": 0.146}, "H7": {"Vzz_1e21_V_per_m2": 2.92, "asymmetry": 0.06, "isotope": "2H", "quadrupole_coupling_size_MHz": 0.202, "highest_NQR_line_MHz": 0.154}, "H8": {"Vzz_1e21_V_per_m2": 2.93, "asymmetry": 0.09, "isotope": "2H", "quadrupole_coupling_size_MHz": 0.203, "highest_NQR_line_MHz": 0.157}, "H9": {"Vzz_1e21_V_per_m2": 2.71, "asymmetry": 0.06, "isotope": "2H", "quadrupole_coupling_size_MHz": 0.188, "highest_NQR_line_MHz": 0.144}, "H10": {"Vzz_1e21_V_per_m2": 2.89, "asymmetry": 0.05, "isotope": "2H", "quadrupole_coupling_size_MHz": 0.199, "highest_NQR_line_MHz": 0.152}, "H11": {"Vzz_1e21_V_per_m2": 2.96, "asymmetry": 0.09, "isotope": "2H", "quadrupole_coupling_size_MHz": 0.204, "highest_NQR_line_MHz": 0.158}, "H12": {"Vzz_1e21_V_per_m2": 2.89, "asymmetry": 0.05, "isotope": "2H", "quadrupole_coupling_size_MHz": 0.2, "highest_NQR_line_MHz": 0.152}, "H13": {"Vzz_1e21_V_per_m2": 2.86, "asymmetry": 0.06, "isotope": "2H", "quadrupole_coupling_size_MHz": 0.197, "highest_NQR_line_MHz": 0.151}, "H14": {"Vzz_1e21_V_per_m2": 2.68, "asymmetry": 0.09, "isotope": "2H", "quadrupole_coupling_size_MHz": 0.185, "highest_NQR_line_MHz": 0.143}, "H15": {"Vzz_1e21_V_per_m2": 2.7, "asymmetry": 0.04, "isotope": "2H", "quadrupole_coupling_size_MHz": 0.187, "highest_NQR_line_MHz": 0.142}, "O": {"Vzz_1e21_V_per_m2": 17.2, "asymmetry": 0.68, "isotope": "17O", "quadrupole_coupling_size_MHz": 10.7, "highest_NQR_line_MHz": 2.97}, "N1": {"Vzz_1e21_V_per_m2": -8.51, "asymmetry": 0.11, "Vzz_axis": "towards a neighbouring C", "isotope": "14N", "quadrupole_coupling_size_MHz": 4.21, "highest_NQR_line_MHz": 3.27}, "N2": {"Vzz_1e21_V_per_m2": -10.9, "asymmetry": 0.09, "Vzz_axis": "at 77° to its shortest bond (to C)", "isotope": "14N", "quadrupole_coupling_size_MHz": 5.4, "highest_NQR_line_MHz": 4.18}, "N3": {"Vzz_1e21_V_per_m2": -8.41, "asymmetry": 0.12, "Vzz_axis": "towards a neighbouring C", "isotope": "14N", "quadrupole_coupling_size_MHz": 4.16, "highest_NQR_line_MHz": 3.24}}}, "structure": {"cell": {"a": 7.24, "b": 7.704, "c": 12.844, "alpha": 81.6, "beta": 86.58, "gamma": 83.24}, "sites": [["C", "2i", 0.0623, 0.3084, 0.2834], ["C", "2i", 0.1549, 0.0687, 0.1708], ["C", "2i", 0.1894, 0.3257, 0.027], ["C", "2i", 0.2019, 0.1438, 0.0593], ["C", "2i", 0.2074, 0.168, 0.262], ["C", "2i", 0.2315, 0.1842, 0.5989], ["C", "2i", 0.2159, 0.7658, 0.131], ["C", "2i", 0.2389, 0.3923, 0.9242], ["C", "2i", 0.2318, 0.0136, 0.3504], ["C", "2i", 0.247, 0.0174, 0.4573], ["C", "2i", 0.258, 0.0265, 0.987], ["C", "2i", 0.2591, 0.8567, 0.3063], ["C", "2i", 0.2983, 0.2767, 0.8523], ["C", "2i", 0.2782, 0.829, 0.0174], ["C", "2i", 0.2831, 0.856, 0.5224], ["C", "2i", 0.3051, 0.0962, 0.8834], ["C", "2i", 0.2952, 0.6954, 0.3705], ["C", "2i", 0.3056, 0.7, 0.478], ["C", "2i", 0.3851, 0.2443, 0.2395], ["H", "2i", 0.0026, 0.0634, 0.1828], ["H", "2i", 0.0674, 0.7465, 0.1369], ["H", "2i", 0.1276, 0.1069, 0.6429], ["H", "2i", 0.1417, 0.4165, 0.0827], ["H", "2i", 0.1976, 0.322, 0.6091], ["H", "2i", 0.1988, 0.7707, 0.9642], ["H", "2i", 0.2338, 0.5329, 0.8991], ["H", "2i", 0.2938, 0.85, 0.6064], ["H", "2i", 0.2952, 0.6398, 0.1589], ["H", "2i", 0.3384, 0.3293, 0.7723], ["H", "2i", 0.3135, 0.5714, 0.3391], ["H", "2i", 0.332, 0.5767, 0.5302], ["H", "2i", 0.3516, 0.0056, 0.8276], ["H", "2i", 0.3707, 0.135, 0.6263], ["H", "2i", 0.424, 0.7796, 0.0034], ["O", "2i", 0.2245, 0.1779, 0.4888], ["N", "2i", 0.052, 0.5797, 0.7014], ["N", "2i", 0.2521, 0.893, 0.1979], ["N", "2i", 0.4725, 0.7006, 0.7744]], "relaxed_in": "r²SCAN+rVV10", "starting_structure": "a measured one from the Crystallography Open Database"}, "ground_state": {"method": "r²SCAN+rVV10", "program": "dft", "energy_above_hull_meV_per_atom": 254, "magnetic_order": "none"}, "notes_on_the_results": {"notes": ["By Löwdin's projections, N1's p orbital along the axis of Vzz holds 1.49 electrons, and the two across it 1.08 each on average; N2's p orbital along the axis of Vzz holds 1.65 electrons, and the two across it 1.15 each on average; N3's p orbital along the axis of Vzz holds 1.49 electrons, and the two across it 1.09 each on average. These counts move charge from anions to cations, so they compare only between sites with like neighbours, and to about 0.03 electron. In our tests such counts followed large changes of a gradient, but not always those of about 10%.", "Where the asymmetry is near 1, Vzz's sign and axis say little.", "The remaining notes are on the crystal's structure and ground state.", "Its volume ends 8% smaller than in the measured structure from which it began. The calculation leaves out thermal and zero-point expansion."]}, "run_times": {"this_property": ["r²SCAN+rVV10 single point with electric field gradients (76 atoms, 60 k-points): 41 s on 16 vCPUs (Intel Xeon).", "r²SCAN+rVV10 single point (76 atoms, 60 k-points): 55 s on 16 vCPUs (Intel Xeon).", "Together these used 26 vCPU-minutes."]}}